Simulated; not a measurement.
{"series": "CH2CHCH* → C2H2* + CH2* on NiSi₂(111)", "what_changes": "the layer that covers the face", "about": "These values are gathered from the members' own records, and the series may have further members that aren't given here. A pair of members is compared in the methods that have both. The methods disagree on it if two put it in opposite orders, each by more than any stated margin, and it's otherwise too close to tell if one is within that margin. Signs are counted likewise. A percentage is null where the mean size is within the margin. Agreement between methods doesn't show that they're right.", "quantities": [{"quantity": "the top above the reactants, in eV", "methods_and_checks": ["Plane-wave PAW DFT. rev-vdW-DF2 made the structures and vibrations, from starts that learned potentials proposed, and r²SCAN+rVV10, optB88-vdW and RPBE are single points on those structures. optB88-vdW is close kin to rev-vdW-DF2, so their agreement shows little. RPBE has no dispersion, so it binds large fragments too weakly, to the slab and to each other. A star marks what is adsorbed. Energies are electronic, with no zero-point energy unless they say so. PET-MAD ran with D3 dispersion. A covered cell keeps its whole layer, and no barrier to getting through that is counted. Against 15 barriers of small molecules on Ru, Rh, Ir and NiAl, derived from measurements (three are those of functionals that match molecular beams, one of them RPBE), the mean absolute error was 0.41 eV (46% of the mean size) in rev-vdW-DF2, 0.50 (55%) in r²SCAN+rVV10, 0.35 (39%) in optB88-vdW and 0.16 (18%) in RPBE. On average rev-vdW-DF2 put the 7 from the gas 0.56 eV (77%) too low, the 5 splittings on the surface 0.29 eV (31%) too low and the 3 recombinations 0.28 eV (22%) too high. In rev-vdW-DF2, 29 differences between them of over 0.2 eV (0.87 on average) were 58% off, and 86% had the right sign. So rev-vdW-DF2 missed our pass mark (0.2 eV and 25%, with differences under 50% off and 85% right in sign). RPBE met it. Trends between faces are barely tested. No measured case had a halogen, a precursor or a large ligand, or was on Mo or a silicide. That check is of clean faces. Among spectators only two values were checked, water's binding among O on Ru and CO's barrier to burning among O on Rh (with 0.44 of a layer, against the measured 0.5), and the mean absolute error was 0.18 eV (20% of the mean size) in rev-vdW-DF2, 0.33 (37%) in r²SCAN+rVV10, 0.18 (21%) in optB88-vdW and 0.27 (30%) in RPBE. These are too few for a pass."], "members": [{"member": "none", "rev-vdW-DF2": 1.98, "r²SCAN+rVV10": 2.15, "optB88-vdW": 1.96, "RPBE": 2.13}, {"member": "Si*, 18 in the cell, or 15.6 a nm²", "note": "Its own record lists doubts. ", "r²SCAN+rVV10": 2.38, "optB88-vdW": 2.03, "RPBE": 2.4}]}]}